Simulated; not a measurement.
{"formula": "Ba3Sr3Au4", "space_group": "Amm2", "property": "relaxed structure and formation energy", "method": {"name": "r²SCAN", "program": "dft", "known_error": "On alloys and other crystals with few anions or none in our tests, it missed measured formation enthalpies by 0.05 eV per atom and volumes by 1.5% on average. Its competing phases and elements may have used any of our builds. Put on one zero, their energies agreed within 0.13 meV per atom in nine of ten, but about one magnetic run in fifty ended in another state."}, "notes": ["A learned potential took the relaxation's first steps, and DFT finished it. No distortion of lower symmetry was looked for, except any that an order of spins or orbitals brings, so the crystal may be unstable against one.", "The values with spin–orbit coupling rest on a further run, with no atom moved. All the others leave it out.", "The hull is built from a list of measured and predicted phases of these elements, in the same method. Most of those were relaxed by a learned potential and then loosely by DFT, which in a few left the potential's cell as it was.", "In our tests the cohesive energies of 22 transition metals missed by 0.4 eV per atom on average, and a compound carries its elements' errors in proportion.", "The states at the Fermi level are averaged over about 0.1 eV.", "A label such as Ba1 counts that element's sites, in the structure's order.", "The formation energy is relative to bcc Ba, fcc Sr (ferromagnetic in r²SCAN, unlike the real metal; the moments lower that metal by about 8 meV per Sr atom) and fcc Au.", "Our list of phases has no other structure of this formula, so none was compared."], "values": {"formation_energy_eV_per_atom": -0.659, "energy_above_hull_meV_per_atom": 21, "cohesive_energy_eV_per_atom": 3.18, "band_gap_eV": 0.0, "states_at_fermi_level_per_eV_per_atom": 0.7, "unenhanced_sommerfeld_coefficient_mJ_per_K2_per_mol_of_atoms": 1.66, "density_g_per_cm3": 6.94, "volume_Å3_per_atom": 35.02, "magnetic_order": "none", "formation_energy_with_spin_orbit_eV_per_atom": -0.656, "band_gap_with_spin_orbit_eV": 0.0, "states_at_fermi_level_with_spin_orbit_per_eV_per_atom": 0.74, "dimensions_of_bonding": 3, "is_polar": true, "nearest_neighbours_Å": {"Au–Au": 3.27, "Sr–Au": 3.27, "Ba–Au": 3.42}, "neighbours": {"Ba1": "6 Au (2 at 3.42 and 4 at 3.44 Å) and 5 Sr (1 at 3.87 and 4 at 4.04 Å)", "Ba2": "6 Au (2 at 3.43, 2 at 3.51 and 2 at 3.53 Å), 1 Ba at 3.86 Å and 4 Sr at 4.03 Å", "Sr1": "6 Au (2 at 3.31 and 4 at 3.42 Å), 1 Ba at 3.87 Å and 4 Sr at 3.97 Å", "Sr2": "4 Au (1 at 3.27, 2 at 3.34 and 1 at 3.49 Å), 2 Sr at 3.97 Å and 6 Ba (4 at 4.03 and 2 at 4.04 Å)", "Au1": "2 Sr at 3.34 Å and 6 Ba (2 at 3.42 and 4 at 3.51 Å)", "Au2": "4 Sr (2 at 3.27 and 2 at 3.31 Å) and 4 Ba at 3.53 Å", "Au3": "1 Au at 3.27 Å, 4 Sr (1 at 3.34, 2 at 3.42 and 1 at 3.49 Å) and 4 Ba (2 at 3.43 and 2 at 3.44 Å)"}, "lowest_mixture_of_other_formulas": [{"formula": "Ba2Sr3Au4", "space_group": "P2_1/c", "share_of_atoms": 0.506, "formation_energy_eV_per_atom": -0.75, "structure_is_from": "Alexandria"}, {"formula": "Ba5SrAu3", "space_group": "P2/m", "share_of_atoms": 0.338, "formation_energy_eV_per_atom": -0.569, "structure_is_from": "Alexandria"}, {"formula": "Sr3Au2", "space_group": "R-3", "share_of_atoms": 0.156, "formation_energy_eV_per_atom": -0.693, "structure_is_from": "the Materials Project"}], "energy_above_that_mixture_meV_per_atom": 21}, "structure": {"cell": {"a": 4.62, "b": 12.209, "c": 12.419}, "sites": [["Ba", "2a", 0, 0, 0], ["Ba", "4d", 0, 0.158, 0.3478], ["Sr", "2a", 0, 0, 0.6882], ["Sr", "4e", 0.5, 0.2476, 0.5982], ["Au", "2b", 0.5, 0, 0.2029], ["Au", "2b", 0.5, 0, 0.497], ["Au", "4e", 0.5, 0.1339, 0.8423]], "relaxed_in": "r²SCAN", "before_relaxation": {"source": "a calculated one from the Alexandria database", "space_group": "Amm2", "cell": {"a": 4.673, "b": 12.315, "c": 12.446}, "sites": [["Ba", "2a", 0, 0, 0], ["Ba", "4d", 0, 0.1599, 0.3452], ["Sr", "2a", 0, 0, 0.6838], ["Sr", "4e", 0.5, 0.2479, 0.5953], ["Au", "2b", 0.5, 0, 0.2027], ["Au", "2b", 0.5, 0, 0.4931], ["Au", "4e", 0.5, 0.1329, 0.839]]}}, "notes_on_the_results": {"notes": ["The relaxed crystal is itself among the listed phases, one from Alexandria.", "No lower state came from starting with parallel spins."]}, "run_times": {"relaxation_and_ground_state": ["The learned potential PET-MAD, first guess at the structure, which DFT may not use (10 atoms): 11 s on 4 vCPUs (AMD EPYC).", "r²SCAN single point, 4 runs (10 atoms): from 16 s (90 k-points, light settings) to 35 s (90 k-points, spin-polarised, light settings) on 4 vCPUs (AMD EPYC), summing to 1.8 min.", "r²SCAN relaxation, 3 runs (10 atoms): from 14 s (108 k-points, 4 steps) to 20 s (252 k-points, 3 steps) on 16 vCPUs (AMD EPYC), summing to 49 s.", "r²SCAN single point with band energies (10 atoms, 168 k-points, bands at 121 k-points): 24 s on 16 vCPUs (AMD EPYC).", "r²SCAN single point with density of states (10 atoms, 64 k-points, 512-point k-mesh for the density of states): 16 s on 16 vCPUs (AMD EPYC).", "r²SCAN+SOC single point with density of states (10 atoms, 64 k-points, 512-point k-mesh for the density of states): 47 s on 16 vCPUs (AMD EPYC).", "Together these used 44 vCPU-minutes."]}}